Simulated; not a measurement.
{"formula": "NaLaGa4S8", "space_group": "Fddd", "property": "electric field gradients and quadrupole couplings", "method": {"name": "r²SCAN", "program": "dft", "known_error": "In our tests on 74 crystals, 83 quadrupole couplings of various elements lay typically 10% from the measured ones, and within 25% four times in five, though small ones can be far off."}, "notes": ["The gradients are for atoms at rest. Vzz is the tensor's principal value of largest size. A coupling is the size of eQVzz/h, for the isotope's tabulated quadrupole moment Q (Stone, IAEA, INDC(NDS)-0833, 2021). A site's number counts its element's sites in the structure's order.", "The remaining notes are on the crystal's structure and ground state.", "The gap in r²SCAN is typically 20 to 30% too narrow, by our tests."], "caution": "Some of these results are doubtful; see the notes after them.", "values": {"sites": {"Na": {"Vzz_1e21_V_per_m2": 0.27, "asymmetry": 0.56, "isotope": "23Na", "quadrupole_coupling_size_MHz": 0.688, "highest_NQR_line_MHz": 0.362}, "La1": {"Vzz_1e21_V_per_m2": 8.94, "asymmetry": 0.12, "isotope": "139La", "quadrupole_coupling_size_MHz": 44.6, "highest_NQR_line_MHz": 9.53}, "La2": {"Vzz_1e21_V_per_m2": 9.38, "asymmetry": 0.14, "isotope": "139La", "quadrupole_coupling_size_MHz": 46.7, "highest_NQR_line_MHz": 9.99}, "Ga1": {"Vzz_1e21_V_per_m2": -3.85, "asymmetry": 0.18, "Vzz_axis": "at 17° to its shortest bond (to S)", "isotope": "69Ga", "quadrupole_coupling_size_MHz": 15.9, "highest_NQR_line_MHz": 8.0}, "Ga2": {"Vzz_1e21_V_per_m2": -3.49, "asymmetry": 0.43, "Vzz_axis": "at 23° to its shortest bond (to S)", "isotope": "69Ga", "quadrupole_coupling_size_MHz": 14.4, "highest_NQR_line_MHz": 7.44}, "S1": {"Vzz_1e21_V_per_m2": -8.42, "asymmetry": 0.99, "isotope": "33S", "quadrupole_coupling_size_MHz": 14.1, "highest_NQR_line_MHz": 8.13}, "S2": {"Vzz_1e21_V_per_m2": -8.61, "asymmetry": 0.68, "isotope": "33S", "quadrupole_coupling_size_MHz": 14.5, "highest_NQR_line_MHz": 7.77}, "S3": {"Vzz_1e21_V_per_m2": -8.59, "asymmetry": 0.71, "isotope": "33S", "quadrupole_coupling_size_MHz": 14.4, "highest_NQR_line_MHz": 7.79}, "S4": {"Vzz_1e21_V_per_m2": 9.33, "asymmetry": 0.91, "isotope": "33S", "quadrupole_coupling_size_MHz": 15.7, "highest_NQR_line_MHz": 8.86}}}, "structure": {"origin_choice": 2, "cell": {"a": 12.205, "b": 20.365, "c": 20.518}, "sites": [["Na", "16g", 0.125, 0.125, 0.3719], ["La", "8a", 0.125, 0.125, 0.125], ["La", "8b", 0.125, 0.125, 0.625], ["Ga", "32h", 0.0855, 0.3047, 0.2501], ["Ga", "32h", 0.1244, 0.2612, 0.7522], ["S", "32h", 0.0034, 0.3438, 0.4974], ["S", "32h", 0.0022, 0.0016, 0.0838], ["S", "32h", 0.0042, 0.0019, 0.5834], ["S", "32h", 0.0149, 0.0802, 0.751]], "relaxed_in": "r²SCAN", "starting_structure": "a calculated one from the Materials Project"}, "ground_state": {"method": "r²SCAN", "program": "dft", "energy_above_hull_meV_per_atom": 0, "magnetic_order": "none"}, "notes_on_the_results": {"notes": ["By Löwdin's projections, Ga1's p orbital along the axis of Vzz holds 0.57 electrons, and the two across it 0.55 each on average; Ga2's p orbital along the axis of Vzz holds 0.57 electrons, and the two across it 0.56 each on average. These counts move charge from anions to cations, so they compare only between sites with like neighbours, and to about 0.03 electron. In our tests an imbalance of under 0.2 electron followed the gradient poorly.", "Where the asymmetry is near 1, Vzz's sign and axis say little."]}, "run_times": {"this_property": ["r²SCAN single point with electric field gradients (56 atoms, 32 k-points): 39 s on 16 vCPUs (Intel Xeon).", "r²SCAN single point (56 atoms, 32 k-points): 58 s on 16 vCPUs (Intel Xeon).", "Together these used 26 vCPU-minutes."]}}